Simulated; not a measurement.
{"formula": "C4H8Li2O8", "space_group": "P-1", "property": "point defect", "of": {"defect": "O vacancy", "site": ["O", "2i", 0.4654, 0.0236, 0.7185]}, "method": {"name": "r²SCAN+rVV10 supercell at one k-point, searched from several starting structures in PBEsol, corrected for its size, and set against HSE06's band edges", "program": "VASP 6.6.1, with our DFT code for the band edges and the permittivity, and pydefect 0.10.1 for the correction", "known_error": "Seven anion vacancies' levels were 0.6 eV from measured ones on average; formation energies were 0.5 eV off for Schottky and Frenkel pairs, nearly all in halides, and a like calculation of neutral oxygen vacancies was 0.8 eV off."}, "notes": ["The remaining notes are on the crystal's structure and ground state.", "The gap in r²SCAN+rVV10 is typically 20 to 30% too narrow, by our tests."], "caution": "Some of these results are doubtful; see the notes after them.", "values": {"host_band_gap_eV": 6.45, "stable_charges": [2, 1, 0], "further_charges_may_be_stable": true, "transition_levels": [{"charges": "+2/+1", "above_valence_band_eV": 0.4, "below_conduction_band_eV": 6.05}, {"charges": "+1/0", "above_valence_band_eV": 0.8, "below_conduction_band_eV": 5.65}], "formation_energy_with_fermi_level_at_valence_band_top_eV": {"+2": -0.9, "+1": -0.5, "0": 0.3}, "formation_energy_with_fermi_level_in_mid_gap_eV": 0.3, "growth_for_these_energies": {"chemical_potentials_from_elements_at_0_K_eV": {"O": -2.17}, "in_equilibrium_with": ["the phases into which the crystal would decompose, in its place", "elemental C", "solid H₂O from the Materials Project", "solid Li₂CO₃ from the Materials Project", "solid LiHCO₃ (structure by analogy)"]}, "unpaired_electrons": {"+2": 0, "+1": 1, "0": 0}}, "structure": {"cell": {"a": 6.07, "b": 7.18, "c": 8.918, "alpha": 103.93, "beta": 91.16, "gamma": 100.55}, "sites": [["Li", "2i", 0.1472, 0.3957, 0.395], ["Li", "2i", 0.1608, 0.0025, 0.7727], ["H", "2i", 0.0984, 0.2337, 0.1085], ["H", "2i", 0.1371, 0.7062, 0.8523], ["H", "2i", 0.1344, 0.5829, 0.1282], ["H", "2i", 0.2226, 0.1633, 0.5191], ["H", "2i", 0.2565, 0.9187, 0.1267], ["H", "2i", 0.4497, 0.3071, 0.5526], ["H", "2i", 0.4684, 0.4872, 0.1985], ["H", "2i", 0.4582, 0.0728, 0.3495], ["C", "2i", 0.1028, 0.7469, 0.3566], ["C", "2i", 0.2496, 0.6754, 0.2253], ["C", "2i", 0.3807, 0.8447, 0.1669], ["C", "2i", 0.4948, 0.2369, 0.9741], ["O", "2i", 0.0096, 0.1282, 0.6586], ["O", "2i", 0.0128, 0.7554, 0.812], ["O", "2i", 0.1002, 0.6702, 0.4693], ["O", "2i", 0.2851, 0.1837, 0.9679], ["O", "2i", 0.3381, 0.2349, 0.4668], ["O", "2i", 0.3872, 0.5641, 0.2811], ["O", "2i", 0.3858, 0.6446, 0.9132], ["O", "2i", 0.4654, 0.0236, 0.7185]], "relaxed_in": "r²SCAN+rVV10", "starting_structure": "a measured one from the Crystallography Open Database"}, "ground_state": {"method": "r²SCAN+rVV10", "program": "our DFT code", "energy_above_hull_meV_per_atom": 91, "magnetic_order": "none"}, "notes_on_the_results": {"notes": ["Charges from +2 to −2 were calculated, in a supercell of 88 atoms whose images lie 8.5 Å apart. There, at one mean-value k-point, away from Γ, VASP relaxed eleven defect structures with PBEsol, and then, with r²SCAN+rVV10, the best at each charge that the defect held. A relaxation stops, often at its first step in the second functional, once it is predicted to gain under 4 meV more in the first or 8 meV in the second, and that gain is counted. One that runs out of steps may have up to 50 meV left. The size correction (after Kumagai and Oba) uses a static permittivity of 3.9 to 4.7 by axis. Of three sites it is on the one that is lowest at a charge of 0, by 1.51 and 2.52 eV in PBEsol. Its other charges were started only there, and on another site its levels may differ. Of the eight sites that O has, only three were calculated.", "Aligned by the mean electrostatic potential, HSE06's valence-band top lies 0.78 eV below r²SCAN+rVV10's, and its conduction-band bottom 0.55 eV above r²SCAN+rVV10's, whose gap is 5.12 eV with the supercell's settings. Unless it is said below, a deep level stays put while those edges move, so its depth changes by that edge's shift.", "At a charge of 0, one H atom nearby moves 1.1 Å, into the empty site, and then has 1 C at 1.10 Å. At a charge of +1, with one unpaired electron and 63% of the atoms' spin on one C, one H atom nearby moves 1.4 Å towards the site, and then has 1 C at 1.09 Å, while one other H atom moves 0.9 Å away from the site, and 4 atoms have between them formed 2 H–O bonds of 0.97 to 1.07 Å. At a charge of +2, its nearest H (at first 0.99 Å away) moves about 0.9 Å outwards, and 4 atoms have between them formed 2 H–O bonds of 0.97 to 1.20 Å. At a charge of −2, one H atom nearby moves 1.1 Å towards the site, and then has 1 O at 0.99 Å, while 3 other H atoms move 0.6 to 0.8 Å, and 6 atoms have between them formed 1 H–O bond of 1.07 Å, 1 C–H bond of 1.10 Å and 1 C–C bond of 1.64 Å.", "By these energies the crystal can't form from H₂ and O₂ at 1000 K and 1 bar (−0.71 eV for H and −1.10 eV for O), so, of the growths that its competing phases allow, the one that needs the least of those gases is taken, whether or not it is the best. These energies put the crystal 91 meV per atom above its competing phases of other formulas, so it is taken as level with them, which narrows the chemical potentials' range or fixes them.", "The following capture's numbers are only for information, and aren't settled, since the energy of one of its two charges isn't. At a charge of −2 the defect can capture a hole from the valence-band top, which frees 5.31 eV. The atoms then move, by 7.7 amu^½ Å in mass-weighted distance, and give 2.70 eV to phonons, so the emission peaks at 2.61 eV. Of that relaxation, 0.31 eV is the correction for the cell's size, mostly for the ions' polarisation beyond it. The motion and its forces are only those within the cell. By the forces that set off that motion, the phonons' mean energy is 70 meV, and so the Huang–Rhys factor is 39. That makes the band 1.02 eV wide at half its height in the cold, and 1.09 eV at 300 K. The two states' parabolas cross 0.63 eV up, which is the classical barrier to capture without light. Any error in HSE06's gap passes into these energies. This capture is at the level (−1/−2), 5.31 eV above the valence-band top and 1.13 eV below the conduction-band bottom. That isn't among the levels above, since the state at a charge of −1 misses being stable by 0.29 eV where it comes nearest. In that state, with one unpaired electron and 55% of the atoms' spin on one C, one H atom nearby moves 1.1 Å, into the empty site, and then has 1 C at 1.10 Å.", "At a charge of −2, but for the move of the conduction-band bottom to HSE06's, electrons are bound hardly more deeply than in the perfect crystal, if at all, and may lie on the host. So that charge isn't counted. Whether a charge more negative than 0 is stable isn't known, since that turns on an energy that this method can't give.", "These numbers aren't settled, and are only for information. With the Fermi level at the valence-band top, the formation energy came out at 6.20 eV at a charge of −1 and 11.51 eV at −2. Counted from the valence-band top, the runs put the level (0/−2) at 5.61 eV.", "With the Fermi level less than 0.50 eV above the valence-band top its energy is below zero, so it would form until it had pushed the Fermi level back. No growth is in equilibrium with so unstable a crystal. Its own atoms' chemical potentials are on average 0.09 eV higher than those that are used, and one element's may be many times that, which would shift the formation energies, but not the levels.", "The level (+2/+1) lies inside r²SCAN's own valence band, and would leave the gap if it moved with that edge to HSE06's. By this method, the last hole at a charge of +2 and +1 is bound hardly more deeply, if at all, than one that traps itself in the perfect crystal, which gains 1.21 eV with its self-interaction avoided. So it may belong or pass to the host, and those charges may not be stable. Only the nearest neighbours are listed, so longer bonds may be left out. HSE06 often makes so wide a gap too narrow, by a few tenths of an eV or, in the widest, by over 2 eV, so levels may lie further from one edge or both than is given, and one just inside the true gap may be missed. The edges' error also passes into the formation energies of charged states, and of those with a shallow or localised carrier."]}, "run_times": {"this_property": ["Our DFT code, r²SCAN single point, 2 runs (44 atoms): 9 s (36 k-points) and 15 s (120 k-points) on 16 vCPUs (AMD EPYC).", "Our DFT code, r²SCAN single point with band energies, 3 runs (44 atoms, 36 k-points): from 9 s (bands at 15 k-points) to 19 s (bands at 103 k-points) on 16 vCPUs (AMD EPYC), summing to 41 s.", "Our DFT code, HSE06 single point with band energies (44 atoms, 18 k-points, bands at 4 k-points): 2.2 min on 16 vCPUs (Intel Xeon).", "Our DFT code, r²SCAN single point with band energies (44 atoms, 60 k-points, bands at 4 k-points): 13 s on 16 vCPUs (Intel Xeon).", "Our DFT code, r²SCAN DFPT Γ-point phonons, permittivity and Born charges with their ground state (44 atoms, 36 k-points, further k-points of its own for the field's response): 2.7 min on 16 vCPUs (Intel Xeon).", "pydefect, finite-size charge corrections, 16 runs: 2 to 3 s each on 4 vCPUs, summing to 35 s.", "Its runs, timed or not, include those on the perfect crystal, and any on an element, but not those behind its hull of competing phases."]}}